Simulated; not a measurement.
{"material": "Ir(111) on OsB₂(110) (ruthenium diboride structure)", "family": "metal films on borides", "design": {"metal": "Ir(111)", "substrate": "OsB2(110)"}, "interface": "Ir(111) on OsB₂(110) (ruthenium diboride structure)", "metal_structure": "fcc", "model": "A clean film on a clean face, at 0 K. It is strained to a common cell with at least six of its atoms to a layer, and never to a smaller one or a multiple of that, even where the two lattices match, so it usually meets the face at many different sites. The work of adhesion is the work to part them, or twice the metal's surface energy if that is less. The contact angle follows from it by the Young–Dupré equation.", "method": "r²SCAN+rVV10 with PAW at 450 eV, in the DFT code. The learned potential PET-MAD searched for the face's reconstruction and the film's placing, and DFT relaxed the lowest that it found, with the ceramic's lower half held and the film's outer layers rigid. There is no dipole correction. Each material's crystal and surface energy, and an insulator's band edges, were calculated once beforehand, and aren't among this design's timed runs.", "check_against_measurements": {"summary": "The work of adhesion was compared with published wetting, mostly read at second hand (Samsonov 1973, Passerone 2006 and 2007, and others). Nearly all is of liquid drops, whose works were divided by 0.78, the median ratio of the liquids' measured tensions to the calculated surface energies. On 18 pairs, changes were 1.21 J/m² off, against 1.36 for predicting none. All 18 were calculated to wet fully, though 13 were measured at over 90°, perhaps on oxidised faces. Each value is then twice the metal's surface energy, whatever the substrate. With one disputed pair, Cu on TiB₂, the method is no better than predicting no change. The height is unchecked. Those pairs are all on TiB₂, ZrB₂ and HfB₂, so the other borides are unchecked, as are films of Sb, Bi and compounds.", "properties": {"work of adhesion": {"bar": "missed, with an error in a change of 1.21 J/m² where at most 0.45 was allowed, and 55% of signs right where 80% were needed", "least_change_taken_as_resolved": "1.3 J/m²"}}}, "work_of_adhesion_J_per_m2": 4.33, "work_to_part_J_per_m2": 4.33, "work_to_part_before_sides_relax_J_per_m2": 4.77, "work_to_part_by_PET_MAD_J_per_m2": 3.61, "contact_angle_degrees": 61, "metal_surface_energy_J_per_m2": 2.91, "ceramic_surface_energy_mean_of_both_faces_J_per_m2": 2.48, "first_layer_above_highest_ceramic_atom_angstrom": 1.8, "first_layer_to_nearest_ceramic_atom": {"Ir–B": {"least_angstrom": 2.06, "mean_angstrom": 2.33}, "Ir–Os": {"least_angstrom": 2.67, "mean_angstrom": 2.83}}, "in_the_top_angstrom_of_a_cell_of_the_bare_face": "4 B and 2 Os", "area_angstrom2": 67.0, "film_principal_strains": [0.0047, -0.0478], "angle_as_laid_between_film_shortest_in_plane_bond_and_face_shortest_repeat_degrees": 10.9, "k_mesh": [4, 3, 1], "crystals": ["OsB₂ is indexed in Pmmn, with a = 2.871 Å, b = 4.674 Å, c = 4.071 Å, as DFT relaxed it. It started from the Crystallography Open Database's entry 1510804, which PET-MAD relaxed first."], "structure_relaxed_by_PET_MAD": {"cell_angstrom": [[-5.485, 4.071, 0.0], [-5.485, -8.143, 0.0], [0.0, 0.0, 27.924]], "elements": ["B", "B", "B", "B", "B", "B", "Os", "Os", "Os", "Os", "Os", "Os", "B", "B", "B", "B", "B", "B", "B", "B", "B", "B", "B", "B", "Os", "Os", "Os", "Os", "Os", "Os", "B", "B", "B", "B", "B", "B", "B", "B", "B", "B", "B", "B", "Os", "Os", "Os", "Os", "Os", "Os", "B", "B", "B", "B", "B", "B", "B", "B", "B", "B", "B", "B", "Os", "Os", "Os", "Os", "Os", "Os", "B", "B", "B", "B", "B", "B", "Ir", "Ir", "Ir", "Ir", "Ir", "Ir", "Ir", "Ir", "Ir", "Ir", "Ir", "Ir", "Ir", "Ir", "Ir", "Ir", "Ir", "Ir", "Ir", "Ir", "Ir", "Ir", "Ir", "Ir", "Ir", "Ir", "Ir", "Ir", "Ir", "Ir", "Ir", "Ir", "Ir", "Ir", "Ir", "Ir", "Ir", "Ir", "Ir", "Ir", "Ir", "Ir", "Ir", "Ir"], "positions_angstrom": [[-7.196, -2.596, 5.5], [-7.196, -6.668, 5.5], [-7.196, 1.475, 5.5], [-4.453, -5.548, 5.5], [-4.453, 2.595, 5.5], [-4.453, -1.476, 5.5], [-8.029, -0.624, 5.966], [-8.029, -4.695, 5.966], [-2.544, -0.624, 5.966], [-5.286, -7.52, 5.967], [-5.286, 0.622, 5.967], [-5.286, -3.449, 5.967], [-6.059, -1.456, 6.246], [-6.059, -5.528, 6.246], [-6.059, 2.615, 6.246], [-8.802, -2.616, 6.247], [-3.316, 1.455, 6.247], [-3.316, -2.616, 6.247], [-5.69, -2.594, 7.864], [-5.69, -6.666, 7.864], [-5.69, 1.477, 7.864], [-8.433, -1.477, 7.864], [-8.433, -5.548, 7.864], [-2.948, -1.477, 7.864], [-6.463, -0.621, 8.377], [-6.463, -4.693, 8.377], [-0.978, -0.621, 8.377], [-9.205, -3.449, 8.376], [-3.72, 0.622, 8.376], [-3.72, -3.449, 8.376], [-4.494, -5.542, 8.829], [-4.494, 2.6, 8.829], [-4.494, -1.471, 8.829], [-7.237, -2.6, 8.829], [-7.237, -6.672, 8.829], [-1.752, -2.6, 8.829], [-9.646, -2.588, 10.344], [-4.156, 1.474, 10.327], [-4.179, -2.598, 10.32], [-6.916, -1.479, 10.334], [-6.904, -5.543, 10.336], [-1.422, -1.472, 10.322], [-4.944, -4.705, 10.854], [-4.939, 3.446, 10.808], [-4.96, -0.638, 10.789], [-7.693, -3.441, 10.843], [-2.188, 0.632, 10.818], [-7.713, 0.627, 10.781], [-8.454, -1.461, 11.336], [-8.459, -5.542, 11.308], [-2.978, -1.49, 11.251], [-5.718, -2.599, 11.318], [-5.721, -6.676, 11.323], [-5.721, 1.479, 11.243], [-8.077, -2.596, 12.831], [-2.626, 1.489, 12.807], [-2.614, -2.572, 12.813], [-5.374, -5.571, 12.845], [-5.368, 2.576, 12.774], [-5.346, -1.49, 12.814], [-3.375, -4.673, 13.311], [-8.904, -4.675, 13.251], [-3.397, -0.564, 13.117], [-6.087, -3.497, 13.266], [-6.159, -7.569, 13.263], [-6.142, 0.555, 13.12], [-6.88, -1.498, 13.869], [-6.982, -5.561, 13.872], [-1.453, -1.516, 13.736], [-9.679, -2.588, 13.749], [-4.227, 1.444, 13.738], [-4.171, -2.531, 13.861], [-3.518, -0.388, 15.785], [-6.519, 2.963, 15.754], [-4.014, 2.203, 15.692], [-5.516, -2.228, 15.638], [-3.024, -2.985, 15.74], [-6.004, 0.387, 15.788], [-7.496, -4.114, 15.633], [-4.978, -4.803, 15.765], [-7.992, -1.496, 15.765], [-6.988, -6.676, 15.753], [-9.99, -3.337, 15.661], [-4.508, 0.752, 17.987], [-2.023, -0.0, 18.021], [-5.005, 3.324, 18.037], [-6.509, -1.114, 17.985], [-4.021, -1.856, 17.982], [-7.0, 1.494, 17.998], [-8.507, -2.976, 17.962], [-6.021, -3.708, 17.989], [-9.009, -0.375, 18.033], [-8.001, -5.554, 17.98], [-5.509, -6.304, 17.976], [-5.523, 1.872, 20.21], [-3.029, 1.131, 20.21], [-0.536, 0.391, 20.21], [-7.517, 0.021, 20.21], [-5.024, -0.719, 20.21], [-2.531, -1.46, 20.21], [-9.512, -1.83, 20.21], [-7.018, -2.57, 20.21], [-4.525, -3.31, 20.21], [-9.013, -4.42, 20.21], [-6.52, -5.161, 20.21], [-3.528, -0.349, 22.424], [-6.52, 2.982, 22.424], [-4.027, 2.242, 22.424], [-5.522, -2.2, 22.424], [-3.029, -2.94, 22.424], [-6.021, 0.391, 22.424], [-7.517, -4.05, 22.424], [-5.024, -4.791, 22.424], [-8.016, -1.46, 22.424], [-7.018, -6.641, 22.424], [-10.01, -3.31, 22.424]]}, "structure_relaxed_by_DFT": {"cell_angstrom": [[-5.485, 4.071, 0.0], [-5.485, -8.143, 0.0], [0.0, 0.0, 27.924]], "elements": ["B", "B", "B", "B", "B", "B", "Os", "Os", "Os", "Os", "Os", "Os", "B", "B", "B", "B", "B", "B", "B", "B", "B", "B", "B", "B", "Os", "Os", "Os", "Os", "Os", "Os", "B", "B", "B", "B", "B", "B", "B", "B", "B", "B", "B", "B", "Os", "Os", "Os", "Os", "Os", "Os", "B", "B", "B", "B", "B", "B", "B", "B", "B", "B", "B", "B", "Os", "Os", "Os", "Os", "Os", "Os", "B", "B", "B", "B", "B", "B", "Ir", "Ir", "Ir", "Ir", "Ir", "Ir", "Ir", "Ir", "Ir", "Ir", "Ir", "Ir", "Ir", "Ir", "Ir", "Ir", "Ir", "Ir", "Ir", "Ir", "Ir", "Ir", "Ir", "Ir", "Ir", "Ir", "Ir", "Ir", "Ir", "Ir", "Ir", "Ir", "Ir", "Ir", "Ir", "Ir", "Ir", "Ir", "Ir", "Ir", "Ir", "Ir", "Ir", "Ir"], "positions_angstrom": [[-7.196, -2.596, 5.5], [-7.196, -6.668, 5.5], [-7.196, 1.475, 5.5], [-4.453, -5.548, 5.5], [-4.453, 2.595, 5.5], [-4.453, -1.476, 5.5], [-8.029, -0.624, 5.966], [-8.029, -4.695, 5.966], [-2.544, -0.624, 5.966], [-5.286, -7.52, 5.967], [-5.286, 0.622, 5.967], [-5.286, -3.449, 5.967], [-6.059, -1.456, 6.246], [-6.059, -5.528, 6.246], [-6.059, 2.615, 6.246], [-8.802, -2.616, 6.247], [-3.316, 1.455, 6.247], [-3.316, -2.616, 6.247], [-5.69, -2.594, 7.864], [-5.69, -6.666, 7.864], [-5.69, 1.477, 7.864], [-8.433, -1.477, 7.864], [-8.433, -5.548, 7.864], [-2.948, -1.477, 7.864], [-6.463, -0.621, 8.377], [-6.463, -4.693, 8.377], [-0.978, -0.621, 8.377], [-9.205, -3.449, 8.376], [-3.72, 0.622, 8.376], [-3.72, -3.449, 8.376], [-4.494, -5.542, 8.829], [-4.494, 2.6, 8.829], [-4.494, -1.471, 8.829], [-7.237, -2.6, 8.829], [-7.237, -6.672, 8.829], [-1.752, -2.6, 8.829], [-9.651, -2.574, 10.332], [-4.153, 1.488, 10.31], [-4.178, -2.588, 10.305], [-6.922, -1.485, 10.323], [-6.908, -5.547, 10.324], [-1.422, -1.479, 10.305], [-4.947, -4.688, 10.829], [-4.931, 3.46, 10.801], [-4.958, -0.626, 10.777], [-7.695, -3.445, 10.83], [-2.188, 0.629, 10.806], [-7.704, 0.634, 10.778], [-8.449, -1.462, 11.319], [-8.447, -5.542, 11.307], [-2.965, -1.488, 11.253], [-5.71, -2.591, 11.299], [-5.715, -6.658, 11.313], [-5.702, 1.489, 11.24], [-8.088, -2.583, 12.831], [-2.633, 1.503, 12.815], [-2.614, -2.566, 12.838], [-5.376, -5.555, 12.863], [-5.372, 2.577, 12.782], [-5.357, -1.487, 12.801], [-3.352, -4.657, 13.284], [-8.912, -4.676, 13.246], [-3.41, -0.549, 13.076], [-6.093, -3.485, 13.22], [-6.163, -7.557, 13.216], [-6.126, 0.545, 13.08], [-6.87, -1.482, 13.878], [-6.962, -5.554, 13.89], [-1.451, -1.489, 13.71], [-9.682, -2.564, 13.746], [-4.231, 1.429, 13.747], [-4.173, -2.505, 13.858], [-3.553, -0.414, 15.747], [-6.566, 2.913, 15.731], [-4.053, 2.187, 15.684], [-5.556, -2.265, 15.591], [-3.063, -3.018, 15.705], [-6.042, 0.35, 15.741], [-7.532, -4.143, 15.62], [-5.016, -4.834, 15.716], [-8.032, -1.516, 15.733], [-7.024, -6.712, 15.724], [-10.032, -3.372, 15.61], [-4.552, 0.718, 17.93], [-2.073, -0.035, 17.976], [-5.056, 3.289, 17.987], [-6.551, -1.138, 17.94], [-4.064, -1.885, 17.944], [-7.048, 1.465, 17.951], [-8.544, -3.006, 17.921], [-6.058, -3.741, 17.927], [-9.055, -0.408, 17.976], [-8.038, -5.587, 17.934], [-5.544, -6.331, 17.931], [-5.562, 1.845, 20.168], [-3.069, 1.105, 20.168], [-0.576, 0.365, 20.168], [-7.556, -0.005, 20.168], [-5.063, -0.746, 20.168], [-2.57, -1.486, 20.168], [-9.551, -1.856, 20.168], [-7.058, -2.596, 20.168], [-4.565, -3.336, 20.168], [-9.052, -4.447, 20.168], [-6.559, -5.187, 20.168], [-3.567, -0.375, 22.382], [-6.559, 2.956, 22.382], [-4.066, 2.215, 22.382], [-5.562, -2.226, 22.382], [-3.069, -2.966, 22.382], [-6.061, 0.365, 22.382], [-7.556, -4.077, 22.382], [-5.063, -4.817, 22.382], [-8.055, -1.486, 22.382], [-7.058, -6.668, 22.382], [-10.05, -3.336, 22.382]]}, "notes_on_the_results": {"warnings": ["The ceramic's highest atom, from which the height is taken, is one B that stands 0.24 Å higher than the top of the bare face. It needn't have risen alone."]}, "run_times": ["search of a film's placings with PET-MAD (116 atoms): 60 s on 16 vCPUs (AMD EPYC).", "r²SCAN+rVV10 relaxation of a slab, 5 runs (44 to 116 atoms): 19 to 676 s each on 16 vCPUs (AMD EPYC)."]}